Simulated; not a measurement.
{"material": "amorphous Al₀.₇Ga₀.₃O₁.₅ on Si", "family": "amorphous insulators on silicon, germanium and other cubic channels", "design": {"channel": "Si", "host": "Al", "guest": "Ga", "share": 0.3, "nitrogen": 0}, "what": "band alignment of amorphous Al₀.₇Ga₀.₃O₁.₅ and Si(001), as the mean of 10 stacks", "method": "A stack is periodic, with two abrupt interfaces on Si(001), and has no native oxide, interlayer or hydrogen. No fixed charge is added. The insulator has just enough extra anions to take the electrons of the faces' cut bonds. The insulator was melted and quenched between the faces by the learned potential PET-MAD, with every mass set to 25 u, under restraints that keep the channel whole, its back bonds free of anions, the anions apart and the film unpolarised. Then r²SCAN relaxed it for up to about eight steps at one k-point, with the channel's inner planes held, and lined up the two sides by the potentials at their atoms. The insulator's edges are medians over 6 cells of the glass alone, which PET-MAD quenched and r²SCAN relaxed. They are from PBE0 with 1/ε∞ of exact exchange, in one snapshot of PET-MAD's zero-point and 300 K vibrations. The channel's edges are HSE06's at r²SCAN's lattice, with the valence edge raised as spin–orbit coupling raises r²SCAN's. The code is our DFT code, but for the channel's lattice and spin–orbit shift and the glass's ε∞, which are VASP's. VASP is version 6.6.1, in our patched build r9 for the channel, and our patched build r10 for the permittivity. Stacks and cells of the glass are tested by their structures, with limits of our own, and those that fail are left out of the means. A stack fails if no chain of bonds leads through its insulator, if it holds a molecule of N₂, or if it partly crystallised. A cell of the glass fails for either of the last two reasons, and also counts as partly crystallised if neighbouring cations' bond-order vectors q₆ overlap by over 0.5 on average. One with a bond between two anions is also run in r²SCAN on 2×2×2 k-points, and fails unless it has a gap of at least 0.5 eV there. Any that fail several tests are counted under only one. The method's own check against measurements was made without these tests. PET-MAD gives forces in two ways, as the gradient of its energy and by a quicker direct prediction, which needn't agree with it. The glass alone was quenched with the gradient. The stacks, and the glasses in the method's own check against measurements, were quenched with the direct forces. On average, the middles of the stacks' films are 98% as dense as the glass. In 1 of the 10 stacks that count, a cation is bonded to only a few of the film's anions, all on one side, and so may be reduced. In 2 of the 10 stacks that count, the potential bends inside the channel as if that had lost electrons to the film. The optical permittivity is from r²SCAN in VASP.", "check_against_measurements": {"summary": "This method failed its check, against internal photoemission from one group on 12 channels and photoemission from seven groups on silicon. Between channels, a change in the insulator's conduction edge over the channel's valence edge was 0.68 eV off (root mean square), where 0.5 was allowed and predicting no change gives 0.70. A change of insulator was 0.69 eV off for electrons, against 0.64, and 0.87 for holes, against 0.92. Without silica, both were about twice as far off as predicting no change. Against internal photoemission, the conduction edges of insulators other than silica lay 0.5 eV too low on silicon, on average, and 0.5 eV too high on germanium. Barriers for holes were 0.7 eV too high on average, and Al₂O₃'s and HfO₂'s on silicon 0.9 to 2.3 eV too high. Nine of the alloy channels weren't compared, SiGe among them. The channel's gap, which the barrier for electrons subtracts, is unchecked, as are the density, the permittivity and the bonds.", "properties": {}}, "caveats": ["The potential feels no long-range field, and it sets where the ions near the interface end up, and so the interface's dipole. Melting eight pairs again in r²SCAN moved their mean barriers by up to 0.7 eV, and the standard errors leave that out.", "A stack has a gap if r²SCAN gives it over 0.3 eV at its one k-point. The others are averaged in, and the mean is unsound if they are the majority.", "By our own rule, a cell is partly crystallised if its cations' strongest Bragg peak is over half a perfect crystal's. Glassy ones have 0.15 to 0.4 of it, and some lie between.", "The hybrid's gaps of these glasses can miss those of real films by about 2 eV either way. Silica's is 9.9 eV against a measured 8.9 (Afanas'ev and Stesmans, 2000)."], "percent_of_stacks_with_a_gap": 20.0, "channel_gap_ev": 1.117, "values": {"electron_barrier_ev": null, "hole_barrier_ev": null, "insulator_gap_ev": 6.236, "density_g_cm3": 3.604, "optical_permittivity": 2.867}, "standard_errors_of_sampling": {"electron_barrier_ev": null, "hole_barrier_ev": null, "insulator_gap_ev": 0.136, "density_g_cm3": 0.045, "optical_permittivity": 0.022}, "standard_deviation_between_stacks_ev": null, "with_the_glass_edges_from": {"r2scan": {"electron_barrier_ev": null, "hole_barrier_ev": null}, "hse06": {"electron_barrier_ev": null, "hole_barrier_ev": null}, "dielectric_dependent_pbe0_at_rest": {"electron_barrier_ev": null, "hole_barrier_ev": null}}, "tests_of_the_structures": {"stacks": {"calculated": 10, "passed": 10}, "cells_of_the_glass": {"calculated": 6, "passed": 6}}, "definitions": "The barrier for holes is the channel's valence edge less the insulator's, and that for electrons is the insulator's conduction edge less the channel's. By our own rule, the glass's valence edge passes over one filled level for every 20 anions, which in oxides usually puts it 0.2 to 0.7 eV under the highest, and with nitrogen can put it further. Its conduction edge passes over up to as many empty levels that are spread over fewer than ten atoms.", "notes_on_the_results": {"why_null": "On silicon, melts by this potential put the conduction edges of Al₂O₃, AlN and ZrO₂ 0.9 to 1.7 eV below those from internal photoemission, so such melts' barriers are left null where the cations are mostly Al or mostly Zr. Values of standard_deviation_between_stacks_ev that aren't known to be sound are left out."}, "run_times": ["r²SCAN and HSE06 on the channel's crystal in our DFT code (8 atoms): 26 s on 16 vCPUs (Intel Xeon).", "melt and quench of the insulator on the channel with PET-MAD, 10 runs (239 atoms): 629 to 1,143 s each on 16 vCPUs (AMD EPYC, Intel Xeon).", "r²SCAN relaxation of the stack in our DFT code, 10 runs (239 atoms): 97 to 229 s each on 16 vCPUs (Intel Xeon).", "melt, quench and vibrations of the glass with PET-MAD, on its energy's gradient, 6 runs (125 atoms): 5,572 to 5,765 s each on 4 vCPUs (AMD EPYC).", "r²SCAN relaxation of the glass in our DFT code, 6 runs (125 atoms): 160 to 303 s each on 16 vCPUs (AMD EPYC, Intel Xeon).", "levels of the glass in our DFT code, once with HSE06 and twice with dielectric-dependent PBE0, 6 runs (125 atoms): 225 to 389 s each on 16 vCPUs (AMD EPYC, Intel Xeon)."]}